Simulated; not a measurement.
{"material": "amorphous SiO₂/largely crystalline HfO₂ with an oxide layer of 50% Nb and 50% Tm", "family": "dipole layers between amorphous silica and largely crystalline hafnia", "design": {"dopant": "Tm", "codopant": "Nb", "share": 50}, "added_cations_1e14_per_cm2": {"Nb": 3.63, "Tm": 3.63}, "method": "Learned potentials made this structure. NEP89 quenched the two films, and PET-MAD relaxed them, and then, with every mass set to 25 u, melted the middle of the stack at 5000 K, held it at 3200 K for 4.5 ps, cooled it to 1400 K in 9 ps and then to 100 K, and relaxed it. r²SCAN in our DFT code at 500 eV (PAW, Γ point, dipole correction) then relaxed it for up to 12 steps, towards 0.12 eV/Å. Atoms tagged 0 stayed where the potentials put them, and those tagged 2 moved as one body. The undoped stacks' and crystalline oxides' values were calculated beforehand in our DFT code, with the same PAW files. A threshold shift is the vacuum step of a blank, which is the same stack with a layer of HfO₂, less this stack's. The learned potential is poor for open 4f shells, so it melted Lu in place of Tm, and only the DFT relaxation tells the two apart. There Tm is trivalent, with its 4f electrons held in the core, so their levels are left out of the gap.", "check_against_measurements": "This method missed its check: for six elements, differences between mean shifts were 0.32 V off, where 0.25 was allowed and predicting no change gives 0.44. That supports a large change's direction, and not its size. The other quantities are unchecked. No measured shift was compared for Nb. No measured shift was compared for Tm.", "limits": "There is no silicon channel, gate metal or fixed charge, and the layer was put at the interface by hand. The potentials have no explicit long-range electrostatics. PET-MAD's energies favour large dipoles more than r²SCAN's do, so it probably exaggerates differences between layers. The slab's free faces can set its gap. The melt's height is fixed by an assumed volume for each oxide, which the added thickness mostly repeats.", "note": "This is one small glass. Its step scatters from glass to glass by 0.6 to 1.2 V, depending on the layer, so only the mean of many is a prediction. A state's shares are as our DFT code divides it among the atoms, and another division would give other shares.", "caution": "Some of these results are doubtful; see the notes after them.", "zero_of_the_shifts": "The blank only adds HfO₂ to HfO₂, which should shift nothing, yet its vacuum step lies 0.26 ± 0.05 V from that of the stack with no layer, for an unknown cause. So the zero of these shifts is unsure by about that much, and those from the blank were mostly more negative than the measured ones. This layer's mean shift is negative from the blank and positive from the stack with no layer, so the calculation doesn't show which way it moves a threshold.", "threshold_shift_of_all_cells_V": {"mean": -0.153, "standard_error": 0.073, "cells": 128, "mean_from_the_stack_with_no_layer": 0.112}, "r2SCAN": {"vacuum_step_hafnia_less_silica_eV": -1.762, "slab_gap_eV": 3.429, "highest_filled_state_shares": {"O": 0.93, "Si": 0.0, "Hf": 0.02, "Nb": 0.0, "Tm": 0.04}, "lowest_empty_state_shares": {"O": 0.32, "Si": 0.01, "Hf": 0.04, "Nb": 0.62, "Tm": 0.0}, "threshold_shift_V": 0.671, "largest_force_left_eV_per_angstrom": 0.145, "dopants": {"Nb": {"effective_coordination_number": 4.5, "oxygen_bond_angstrom": 1.91, "share_of_its_oxygens_on_Si": 0.06, "share_of_its_oxygens_on_Hf": 0.65}, "Tm": {"effective_coordination_number": 5.7, "oxygen_bond_angstrom": 2.23, "share_of_its_oxygens_on_Si": 0.38, "share_of_its_oxygens_on_Hf": 0.38}}, "Si_O_Si_bridges": 44, "oxygens_on_one_Si": 8, "O_O_bonds": 0}, "structure_from_the_learned_potentials": {"cell_angstrom": [10.5, 10.5, 30.0], "elements": "O O O Si O O Si Si O O O O O O Si O O Si Si O O O Si O O Si Si Si Si O O O Si Si O O O O O O O O O Si O Si O O O O O O Si Si Si O Si O Si O Si O O Si O Si Si O O O O O O O Hf Hf O O O Hf O O O Hf O Hf Hf O O O O Hf O Hf O O Hf O Hf O Hf O O Hf O Hf O O O O O O Hf O O O O Hf Hf Hf O O O O O Hf O Hf O O O Hf Hf Hf O O Hf O Hf O O O O O O O O Nb O O O Tm O O Tm O Tm O Nb O Nb O O O O Tm Nb O", "tags": "010101000100110001111001111100000010100001110011001100111000000011110011212111122111122221111111211112222122122221112211222111121211211221221121111111111111111111111111", "positions_angstrom": [[1.491, 1.993, 8.983], [0.622, 4.743, 12.211], [9.067, 2.102, 5.477], [4.815, 9.215, 11.926], [9.126, 8.83, 7.635], [2.916, 5.952, 12.452], [10.117, 4.784, 8.359], [3.852, 3.66, 6.646], [1.049, 8.034, 7.702], [4.55, 8.404, 10.554], [8.272, 7.332, 5.634], [5.706, 0.946, 8.204], [7.49, 2.156, 9.889], [0.411, 10.07, 9.261], [5.2, 6.271, 7.261], [8.322, 10.027, 5.44], [3.523, 3.583, 8.206], [0.824, 0.926, 10.017], [1.915, 6.009, 11.181], [7.468, 3.879, 17.436], [8.994, 8.904, 11.885], [2.605, 4.09, 5.734], [10.39, 8.672, 8.637], [1.94, 0.658, 11.182], [8.955, 6.194, 11.764], [8.531, 2.058, 11.134], [7.691, 9.851, 11.56], [9.658, 4.741, 11.522], [1.323, 4.971, 6.108], [8.034, 4.657, 5.831], [4.728, 7.453, 6.255], [4.507, 6.543, 8.708], [7.152, 0.854, 8.955], [3.943, 8.838, 6.551], [2.359, 7.108, 10.012], [4.949, 4.838, 6.556], [9.955, 4.649, 9.925], [9.481, 3.463, 7.655], [6.614, 1.457, 5.758], [8.233, 0.871, 7.736], [0.058, 4.29, 5.369], [7.416, 10.071, 9.946], [1.218, 2.601, 14.466], [3.688, 7.77, 9.356], [1.112, 4.947, 7.736], [1.286, 8.006, 6.089], [9.996, 1.573, 10.67], [3.678, 2.47, 10.388], [4.82, 10.1, 6.124], [6.773, 6.34, 7.522], [8.693, 3.48, 11.908], [9.94, 7.679, 9.81], [9.26, 3.594, 6.038], [5.319, 1.043, 6.614], [2.598, 3.224, 9.444], [3.918, 8.788, 13.163], [3.395, 1.366, 11.498], [9.29, 6.03, 7.72], [9.034, 8.709, 6.01], [0.013, 8.662, 5.361], [8.076, 6.075, 6.638], [2.578, 8.879, 5.7], [1.52, 6.485, 5.612], [8.101, 0.973, 6.113], [6.422, 9.154, 12.249], [8.724, 4.365, 16.532], [9.792, 7.562, 11.412], [2.369, 4.434, 17.656], [3.565, 8.89, 8.13], [4.25, 2.17, 6.218], [4.569, 0.288, 11.563], [7.918, 0.896, 12.125], [6.816, 5.344, 23.933], [6.367, 6.532, 19.897], [4.104, 5.581, 24.033], [1.315, 8.004, 19.485], [1.628, 4.052, 20.458], [0.583, 8.958, 17.943], [10.14, 3.936, 17.276], [4.22, 1.678, 24.072], [8.128, 0.229, 24.075], [3.498, 1.817, 20.507], [6.717, 3.577, 20.488], [8.466, 7.129, 20.316], [1.258, 0.51, 16.131], [6.885, 7.271, 23.246], [1.322, 3.537, 22.463], [5.182, 7.294, 24.466], [10.401, 3.461, 24.052], [4.023, 0.297, 18.195], [3.354, 2.148, 12.918], [5.094, 1.539, 16.842], [8.493, 8.114, 18.533], [7.96, 9.874, 17.659], [8.207, 1.379, 21.734], [6.547, 1.429, 15.308], [9.478, 9.052, 23.868], [0.497, 6.363, 18.384], [6.23, 4.738, 18.782], [6.224, 0.402, 20.562], [9.908, 7.43, 16.998], [7.944, 8.029, 24.639], [8.231, 6.154, 22.102], [9.094, 5.081, 23.626], [5.611, 1.928, 22.639], [0.234, 1.064, 19.699], [2.634, 2.088, 22.99], [4.814, 5.368, 22.218], [1.335, 10.037, 20.434], [2.25, 4.994, 23.47], [2.898, 10.47, 24.232], [8.403, 8.985, 22.157], [6.306, 3.85, 22.484], [10.414, 7.373, 20.75], [3.447, 9.805, 21.914], [8.975, 0.229, 19.251], [10.177, 6.741, 24.112], [4.093, 8.908, 23.702], [4.335, 6.856, 20.238], [7.63, 1.788, 19.8], [4.551, 3.628, 24.547], [5.412, 10.489, 24.192], [7.939, 3.268, 23.531], [3.508, 2.361, 15.973], [2.557, 7.154, 21.101], [10.462, 4.526, 19.227], [4.584, 8.705, 19.381], [9.305, 1.773, 23.409], [6.155, 8.912, 17.162], [0.126, 0.323, 24.02], [4.272, 4.98, 19.626], [4.32, 0.046, 20.238], [6.748, 0.088, 22.566], [3.176, 3.271, 19.258], [6.772, 1.002, 18.083], [2.797, 7.321, 23.928], [1.607, 0.192, 22.499], [3.5, 7.768, 16.008], [1.213, 6.799, 22.721], [5.718, 8.742, 22.299], [0.349, 1.707, 21.759], [10.47, 5.06, 22.09], [0.755, 8.768, 22.835], [4.996, 3.019, 18.269], [8.723, 3.505, 15.122], [2.156, 4.558, 10.286], [4.283, 10.301, 15.842], [4.355, 9.002, 17.264], [9.472, 2.758, 19.692], [1.45, 9.684, 13.877], [8.773, 5.94, 16.292], [2.286, 4.012, 13.424], [0.59, 7.841, 15.389], [3.066, 7.152, 18.43], [1.373, 2.763, 16.501], [1.487, 2.086, 18.586], [2.807, 0.821, 14.532], [0.816, 7.266, 11.958], [8.361, 1.641, 15.073], [8.998, 1.119, 16.668], [3.336, 5.9, 16.834], [8.948, 9.068, 16.106], [5.096, 5.568, 17.118], [8.683, 5.377, 19.434], [9.455, 0.39, 14.159], [2.378, 7.571, 13.908], [0.182, 9.821, 15.231], [2.659, 5.451, 15.103]]}, "structure_after_r2SCAN": {"cell_angstrom": [10.5, 10.5, 30.0], "elements": "O O O Si O O Si Si O O O O O O Si O O Si Si O O O Si O O Si Si Si Si O O O Si Si O O O O O O O O O Si O Si O O O O O O Si Si Si O Si O Si O Si O O Si O Si Si O O O O O O O Hf Hf O O O Hf O O O Hf O Hf Hf O O O O Hf O Hf O O Hf O Hf O Hf O O Hf O Hf O O O O O O Hf O O O O Hf Hf Hf O O O O O Hf O Hf O O O Hf Hf Hf O O Hf O Hf O O O O O O O O Nb O O O Tm O O Tm O Tm O Nb O Nb O O O O Tm Nb O", "tags": "010101000100110001111001111100000010100001110011001100111000000011110011212111122111122221111111211112222122122221112211222111121211211221221121111111111111111111111111", "positions_angstrom": [[1.491, 1.993, 8.983], [0.423, 4.413, 12.366], [9.067, 2.102, 5.477], [4.78, 9.209, 11.911], [9.126, 8.83, 7.635], [2.883, 5.802, 12.406], [10.117, 4.784, 8.359], [3.852, 3.66, 6.646], [1.049, 8.034, 7.702], [4.666, 8.343, 10.548], [8.272, 7.332, 5.634], [5.706, 0.946, 8.204], [7.446, 2.119, 9.922], [0.385, 10.073, 9.261], [5.2, 6.271, 7.261], [8.322, 10.027, 5.44], [3.523, 3.583, 8.206], [0.797, 0.93, 10.011], [2.003, 6.048, 11.086], [7.029, 3.348, 17.304], [8.944, 8.78, 11.808], [2.605, 4.09, 5.734], [10.39, 8.672, 8.637], [1.919, 0.628, 11.161], [8.898, 6.109, 11.748], [8.492, 2.008, 11.158], [7.673, 9.778, 11.557], [9.588, 4.635, 11.539], [1.323, 4.971, 6.108], [8.034, 4.657, 5.831], [4.728, 7.453, 6.255], [4.507, 6.543, 8.708], [7.152, 0.854, 8.955], [3.943, 8.838, 6.551], [2.411, 7.201, 10.008], [4.949, 4.838, 6.556], [9.934, 4.624, 9.931], [9.481, 3.463, 7.655], [6.614, 1.457, 5.758], [8.233, 0.871, 7.736], [0.058, 4.29, 5.369], [7.399, 10.06, 9.952], [1.09, 2.21, 14.331], [3.757, 7.804, 9.349], [1.112, 4.947, 7.736], [1.286, 8.006, 6.089], [9.972, 1.573, 10.675], [3.585, 2.557, 10.482], [4.82, 10.1, 6.124], [6.773, 6.34, 7.522], [8.525, 3.442, 11.876], [9.966, 7.63, 9.773], [9.26, 3.594, 6.038], [5.319, 1.043, 6.614], [2.562, 3.249, 9.434], [3.746, 8.818, 13.069], [3.387, 1.321, 11.476], [9.29, 6.03, 7.72], [9.034, 8.709, 6.01], [0.013, 8.662, 5.361], [8.076, 6.075, 6.638], [2.578, 8.879, 5.7], [1.52, 6.485, 5.612], [8.101, 0.973, 6.113], [6.38, 9.17, 12.3], [8.38, 3.782, 16.51], [9.749, 7.437, 11.352], [2.096, 3.905, 17.45], [3.565, 8.89, 8.13], [4.25, 2.17, 6.218], [4.564, 0.247, 11.378], [7.961, 0.813, 12.178], [6.279, 4.739, 23.786], [5.856, 6.199, 19.864], [3.567, 4.976, 23.886], [0.806, 7.478, 19.312], [1.181, 3.542, 20.347], [0.195, 8.487, 17.677], [9.729, 3.462, 17.392], [3.684, 1.073, 23.925], [7.591, -0.376, 23.928], [3.061, 1.351, 20.393], [6.291, 3.045, 20.409], [7.895, 6.736, 20.241], [1.117, 0.118, 16.121], [6.349, 6.666, 23.099], [0.785, 2.932, 22.316], [4.646, 6.689, 24.319], [9.865, 2.856, 23.905], [3.818, -0.013, 18.035], [3.346, 1.926, 12.96], [4.897, 1.27, 16.703], [8.199, 7.603, 18.438], [7.726, 9.386, 17.538], [7.69, 0.765, 21.61], [6.422, 0.948, 15.203], [8.942, 8.446, 23.721], [-0.028, 5.839, 18.255], [5.882, 4.314, 18.729], [5.721, -0.187, 20.394], [9.468, 6.816, 16.78], [7.408, 7.424, 24.492], [7.694, 5.549, 21.955], [8.558, 4.476, 23.479], [5.074, 1.323, 22.492], [-0.175, 0.637, 19.556], [2.098, 1.482, 22.844], [4.278, 4.763, 22.071], [0.832, 9.509, 20.273], [1.713, 4.388, 23.323], [2.362, 9.865, 24.085], [7.866, 8.38, 22.01], [5.769, 3.244, 22.337], [9.926, 6.664, 20.588], [2.96, 9.297, 21.764], [8.591, -0.275, 19.211], [9.641, 6.136, 23.965], [3.557, 8.303, 23.555], [3.79, 6.386, 20.084], [7.178, 1.258, 19.686], [4.015, 3.023, 24.4], [4.875, 9.884, 24.045], [7.402, 2.663, 23.384], [3.246, 1.963, 15.919], [2.04, 6.698, 21.01], [9.87, 4.172, 19.372], [3.873, 8.24, 19.098], [8.769, 1.168, 23.262], [5.948, 8.423, 17.118], [-0.41, -0.282, 23.873], [3.873, 4.499, 19.548], [3.806, -0.425, 20.065], [6.211, -0.517, 22.42], [2.781, 2.805, 19.124], [6.515, 0.515, 17.926], [2.26, 6.716, 23.781], [1.071, -0.414, 22.352], [3.207, 7.437, 16.07], [0.677, 6.194, 22.574], [5.182, 8.137, 22.152], [-0.169, 1.127, 21.632], [9.878, 4.394, 21.869], [0.219, 8.162, 22.688], [4.696, 2.576, 18.26], [8.641, 2.891, 15.144], [2.053, 4.607, 10.227], [4.177, 9.992, 15.666], [4.174, 8.753, 17.067], [9.011, 2.284, 19.644], [1.26, 9.211, 14.018], [8.363, 5.334, 16.109], [2.132, 3.742, 13.373], [0.345, 7.283, 15.352], [2.432, 6.431, 18.434], [0.976, 2.318, 16.396], [1.143, 1.576, 18.462], [2.555, 0.459, 14.396], [0.779, 7.034, 11.869], [8.225, 1.059, 14.919], [8.861, 0.499, 16.567], [2.994, 5.465, 16.812], [8.626, 8.5, 15.96], [4.773, 5.215, 17.121], [8.012, 4.93, 19.306], [9.377, -0.227, 14.161], [2.273, 7.303, 13.93], [0.007, 9.295, 15.442], [2.43, 5.176, 15.023]]}, "notes_on_the_results": {"known_limit": "Where our DFT code holds a lanthanide's 4f shell in the core, it uses pslibrary's PAW files with an added f projector. That projector was set by agreement with VASP, so a repeat in VASP isn't wholly independent. "}, "run_times": ["melt and quench of 2 cells with the learned potential PET-MAD, 64 runs (168 atoms): 2,195 to 6,364 s each on 4 vCPUs (AMD EPYC, Intel Xeon).", "r²SCAN relaxation in our DFT code, 128 runs (168 atoms): 156 to 834 s each on 16 vCPUs (AMD EPYC, Intel Xeon).", "HSE06 single point in our DFT code, 4 runs (168 atoms): 662 to 961 s each on 16 vCPUs (AMD EPYC)."]}